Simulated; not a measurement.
{"formula": "Cs3Cu2I5", "space_group": "Pnma", "property": "relaxed structure and ground state", "method": {"name": "vdW-DF-cx", "program": "VASP 6.6.1", "in_general": "The crystal is relaxed with density functional theory in VASP, a plane-wave PAW code, using vdW-DF-cx, a nonlocal van der Waals functional, with spin. DFT starts from a learned potential's guess (PET-MAD or PET-OMat) where that lies near the starting structure, and from the starting structure too where the guess goes far. A few collinear magnetic orders are tried wherever a moment survives, and the relaxation keeps the starting symmetry unless such an order lowers it. All this is at 0 K, for perfectly ordered crystals, without zero-point energy, spin–orbit coupling or a Hubbard U. VASP gives the energies, forces and stresses, and our own optimiser moves the atoms and the cell, with the stress corrected for the finite cutoff.", "caveats": ["Spin–orbit coupling, which is left out, may narrow this gap. In our tests on 207 iodides, pooled over methods from PBE and r²SCAN to hybrids and G₀W₀, it took 0.2 eV off the gap in the median, and up to 0.5."]}, "structure": {"cell": {"a": 10.051, "b": 11.553, "c": 14.113}, "sites": [["Cs", "4c", 0.086, 0.25, 0.0499], ["Cs", "8d", 0.0523, 0.511, 0.3226], ["Cu", "4c", 0.2112, 0.25, 0.4518], ["Cu", "4c", 0.2367, 0.25, 0.6251], ["I", "4c", 0.1585, 0.25, 0.7937], ["I", "4c", 0.2965, 0.25, 0.2815], ["I", "4c", 0.4606, 0.25, 0.0106], ["I", "8d", 0.1946, 0.5582, 0.048]], "relaxed_in": "vdW-DF-cx", "starting_structure": "a measured one from the Crystallography Open Database", "before_relaxation": {"space_group": "Pnma", "cell": {"a": 10.174, "b": 11.653, "c": 14.362}, "sites": [["Cs", "4c", 0.0948, 0.25, 0.0506], ["Cs", "8d", 0.0524, 0.5103, 0.3217], ["Cu", "4c", 0.2125, 0.25, 0.4527], ["Cu", "4c", 0.2409, 0.25, 0.6299], ["I", "4c", 0.1574, 0.25, 0.7931], ["I", "4c", 0.3012, 0.25, 0.2837], ["I", "4c", 0.4682, 0.25, 0.0108], ["I", "8d", 0.1918, 0.5609, 0.0516]]}}, "values": {"volume_Å3_per_atom": 40.97, "density_g_per_cm3": 4.7, "formation_energy_eV_per_atom": -1.026, "band_gap_eV": 2.56, "least_direct_gap_eV": 2.56, "magnetic_order": "none"}, "measured": ["Measured at an unlisted temperature: a = 10.174 Å, b = 11.653 Å and c = 14.362 Å (Jiang et al., RSC Advances, 2023; COD 7246300). The relaxed volume is 3.8% smaller. In the measured cell, the relaxed fractional coordinates put every atom within 0.09 Å of its measured place."], "notes_on_the_results": {"notes": ["Relaxed Cs₃Cu₂I₅: space group Pnma, 40 atoms in the primitive cell, 40.97 Å³ per atom, 4.70 g/cm³", "Neighbours: Cs1 has 8 I at 3.69 to 3.89 Å and 1 Cu at 3.77 Å [CsI₈ triangular dodecahedron]. Cs2 has 9 I at 3.83 to 4.23 Å and 2 Cu at 3.87 and 4.07 Å. Cu1 has 1 Cu at 2.46 Å and 4 I (1 at 2.55, 1 at 2.57 and 2 at 2.77 Å) [CuI₄ tetrahedron, angles 104 to 122°]. Cu2 has 1 Cu at 2.46 Å and 4 I (1 at 2.51, 2 at 2.56 and 1 at 3.37 Å) [CuI₄, with angles of 89, 106, 119 and 120°]. I1 has 1 Cu at 2.51 Å and 5 Cs (1 at 3.69, 2 at 3.85 and 2 at 4.03 Å). I2 has 1 Cu at 2.55 Å and 6 Cs at 3.76 to 4.23 Å. I3 has 2 Cu at 2.57 and 3.37 Å (47° apart) and 5 Cs (1 at 3.81, 2 at 3.83 and 2 at 3.93 Å). I4 has 2 Cu at 2.56 and 2.77 Å (55° apart) and 5 Cs at 3.72 to 4.17 Å.", "Formation energy: −1.026 eV per atom, from bcc Cs (space group Im-3m), fcc Cu (space group Fm-3m) and solid I₂ (space group Cmce).", "Magnetism: no moments survive from a start with parallel spins.", "Band gap (vdW-DF-cx): 2.56 eV, direct, at Γ. Spin–orbit coupling, which is left out, may narrow this gap. In our tests on 207 iodides, pooled over methods from PBE and r²SCAN to hybrids and G₀W₀, it took 0.2 eV off the gap in the median, and up to 0.5."]}, "run_times": {"this_calculation": ["The learned potential PET-MAD, first guess at the structure, which DFT may not use (40 atoms): 18 s on 4 vCPUs (AMD EPYC).", "VASP, vdW-DF-cx single point (40 atoms, 4 k-points, spin-polarised, light settings): 7.9 min on 32 vCPUs (Intel Xeon).", "The learned potential PET-OMat, finite-difference Hessian to precondition DFT's relaxation, 2 runs (40 atoms): 11 to 12 s each on 4 vCPUs (Intel Xeon).", "VASP, vdW-DF-cx relaxation, 2 runs (40 atoms): 22 min (4 k-points, 5 steps) and 36 min (3×3×3 k-mesh, 3 steps) on 32 vCPUs.", "VASP, vdW-DF-cx single point with band energies (40 atoms, 8 k-points, bands at 47 k-points): 32 min on 32 vCPUs (Intel Xeon).", "Together these used 52 vCPU-hours."]}}